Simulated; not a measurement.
{"formula": "Cs4IrO5", "space_group": "I4", "property": "altermagnetism and spin splitting", "method": {"name": "r²SCAN", "program": "dft", "known_error": "Its classing of a given order agreed with a second analysis for all 137 antiferromagnets in our tests, so it is as sure as the calculated order and structure."}, "notes": ["The values leave out spin–orbit coupling.", "The remaining notes are on the crystal's structure and ground state.", "With spin–orbit coupling a gap in r²SCAN is usually too narrow, so it needn't be nearer the real one than the gap without.", "The magnetic orders were compared without spin–orbit coupling, which is strong on Ir, and can change which is lowest.", "r²SCAN can choose the wrong magnetic order, or give one to a crystal that really has none."], "caution": "The crystal's structure or ground state is in some doubt; see the notes after the results.", "structure": {"cell": {"a": 8.867, "c": 5.894}, "sites": [["Cs", "8c", 0.1045, 0.2991, 0], ["Ir", "2a", 0, 0, 0.4554], ["O", "2a", 0, 0, 0.1421], ["O", "8c", 0.069, 0.2028, 0.5048]], "relaxed_in": "r²SCAN", "starting_structure": "a calculated one from the Alexandria database"}, "values": {"is_altermagnet": false, "largest_spin_moment_within_a_sphere_μB": 1.02}, "ground_state": {"method": "r²SCAN", "program": "dft", "energy_above_hull_meV_per_atom": 35, "magnetic_order": "antiferromagnetic"}, "notes_on_the_results": {"notes": ["In the calculated order, spins are parallel out to 5.89 Å, and opposed in all of the Ir–Ir pairs at 6.93 Å and in none at 8.87 Å. The real crystal's pattern can be another.", "It isn't an altermagnet, since a translation takes one spin's atoms to the other's, which makes the two spins' bands the same at every k-point. None of the orders that were searched is one.", "The remaining notes are on the crystal's structure and ground state.", "Without a U, the gap in r²SCAN of a compound with moments on an open d shell can be several times too narrow."]}}